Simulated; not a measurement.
{"formula": "Ni2SiO4", "space_group": "Fd-3m", "property": "core-level binding energy in X-ray photoemission", "of": {"line": "O 1s"}, "method": {"name": "r²SCAN+U (U = 2.4 eV on Ni) without the valence electrons' spin–orbit coupling, with a core electron taken out of one atom in a supercell of 112 atoms, and the valence electrons relaxed (ΔSCF)", "program": "dft", "known_error": "We have set no line with a U against a measurement. Without one, r²SCAN's own energies in crystals with a gap were usually too high, by up to 1.3 eV for a 1s line and 3.8 for others."}, "notes": ["The spins were started in the crystal's antiferromagnetic order.", "Counted from the valence band's top, an energy tells as much of that top as of the atom's charge, and a spectrum that is counted from the Fermi level would lie higher.", "The energies are the calculation's own, with no measured line to set their scale. In the supercell, the DFT code's search for a lower state of the electrons was off. Satellites, vibrations and surfaces are left out.", "The remaining notes are on the crystal's structure and ground state.", "The measured crystal that matches it was made under high pressure, and may be only metastable at normal pressure.", "In our tests on oxides of divalent Mn or Ni, the gap in r²SCAN with a U was mostly too narrow, by up to 1.8 eV.", "r²SCAN+U can choose the wrong magnetic order, or give one to a crystal that really has none."], "structure": {"origin_choice": 2, "cell": {"a": 8.057}, "sites": [["Ni", "16c", 0, 0, 0], ["Si", "8b", 0.375, 0.375, 0.375], ["O", "32e", 0.2563, 0.2563, 0.2563]], "relaxed_in": "r²SCAN+U (U = 2.4 eV on Ni)", "starting_structure": "a measured one from the Crystallography Open Database"}, "values": {"binding_energy_from_the_valence_band_top_eV": 529.35, "counted_from": "the valence band's top"}, "ground_state": {"method": "r²SCAN+U", "program": "dft", "energy_above_hull_meV_per_atom": 0, "magnetic_order": "antiferromagnetic"}, "notes_on_the_results": {"notes": ["The same calculation in plain r²SCAN gives 529.77 eV.", "The hole leaves the supercell charged. The DFT code adds 0.49 eV for its periodic images, with the electrons' permittivity of 4.2 that it gives in PBEsol+U."]}, "run_times": {"this_property": ["r²SCAN+U single point (28 atoms, 16 k-points, spin-polarised): 23 s on 4 vCPUs (AMD EPYC).", "PBEsol+U DFPT permittivity and Born charges with their ground state (28 atoms, 36 k-points, 144-point k-mesh for the field's response in a reduced basis, spin-polarised): 2.4 min on 16 vCPUs (AMD EPYC).", "pydefect, image-charge correction: 2 s on 4 vCPUs (Intel Xeon).", "r²SCAN+U ΔSCF core-level binding energy from a ground state and a core-hole run (112 atoms, 4 k-points, spin-polarised): 2.7 min on 16 vCPUs (AMD EPYC).", "r²SCAN single point (28 atoms, 16 k-points, spin-polarised): 19 s on 4 vCPUs (AMD EPYC).", "r²SCAN ΔSCF core-level binding energy from a ground state and a core-hole run (112 atoms, 4 k-points, spin-polarised): 2.4 min on 16 vCPUs (AMD EPYC).", "Together these used 2.0 vCPU-hours."]}}